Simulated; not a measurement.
{"formula": "CaLaNiSi", "space_group": "R3m", "property": "one free layer's structure and bands, and the energy to peel it off the crystal", "method": {"name": "r²SCAN+rVV10", "program": "dft", "known_error": "Layers with moments or a Hubbard U are all but untested against measurement, and in our tests of r²SCAN+rVV10 on others its exfoliation energies lay within the wide scatter of measurements for three crystals and 35% under the one measurement for a fourth, and of gapless layers only graphene has been compared, whose work function it put 0.3 eV too low."}, "notes": ["The layer's values leave out spin–orbit coupling.", "r²SCAN can give a metal moments that the real one lacks, so the layer's may be false, and so may the bands that it has with them.", "The layer was relaxed with about 14 Å of vacuum between its images, keeping its symmetry, and wasn't tested for distortions or unstable vibrations. Its cell is converged to about 0.3% by its stress, with any steps made between relaxations in fixed cells.", "The space group and the ground state are the bulk crystal's, as are the sizes of the errors in the later notes, though their warnings about the method hold for the layer too."], "caution": "Some of these results are doubtful; see the notes after them.", "values": {"exfoliation_energy_meV_per_Å2": 60.7, "exfoliation_energy_meV_per_atom": 214, "layer_band_gap_eV": 0.0, "layer_states_at_fermi_level_per_eV_per_atom": 0.66, "layer_work_function_eV": 3.16, "layer_magnetic_order": "ferromagnetic", "layer_net_moment_μB_per_formula_unit": 1.01, "layer_thickness_between_outermost_nuclei_Å": 3.73, "layer_strain_when_freed_percent": 0.9, "layer_spacing_in_the_crystal_Å": 7.62, "shortest_contact_between_layers_Å": 4.4}, "structure": {"free_layer": {"layer_group_in_its_standard_setting": "p3m1", "cell": {"a": 4.07, "b": 4.07, "gamma": 120.0}, "columns": ["element", "x", "y", "height_Å", "moment_within_its_sphere_μB"], "atoms": [["Ca", 0.0, 0.0, -1.864, 0.04], ["La", 0.0, 0.0, 1.864, 0.15], ["Ni", 0.6667, 0.3333, 0.021, -0.01], ["Si", 0.3333, 0.6667, -0.041, 0.01]], "relaxed_in": "r²SCAN+rVV10"}, "bulk_crystal": {"cell": {"a": 4.033, "c": 22.847}, "sites": [["Ca", "3a", 0, 0, 0], ["La", "3a", 0, 0, 0.1701], ["Ni", "3a", 0, 0, 0.7525], ["Si", "3a", 0, 0, 0.4181]], "relaxed_in": "r²SCAN+rVV10", "starting_structure": "a calculated one from the Alexandria database"}}, "ground_state": {"method": "r²SCAN+rVV10", "program": "dft", "energy_above_hull_meV_per_atom": 79, "magnetic_order": "none"}, "notes_on_the_results": {"notes": ["Those differ slightly, which adds to the error of any difference between the runs, and can by itself fail a check.", "Unlike the crystal, the free layer has moments, from a start with parallel spins, which alone was tried.", "The shortest contact between the crystal's layers is Ca–La, which may be partly a chemical bond, unlike those in the van der Waals crystals of our tests."]}, "run_times": {"this_property": ["r²SCAN+rVV10 single point, 3 runs (4 atoms, 1,764 k-points): 50 to 67 s each on 4 vCPUs (AMD EPYC), summing to 3.0 min.", "r²SCAN+rVV10 single point (4 atoms, 1,764 k-points): 25 s on 16 vCPUs (AMD EPYC).", "r²SCAN+rVV10 single point, 3 runs (4 atoms, 196 k-points, cell with vacuum): from 25 s to 5.6 min (spin-polarised) on 4 vCPUs (AMD EPYC), summing to 8.0 min.", "r²SCAN+rVV10 relaxation in a fixed cell, 3 runs (4 atoms, 196 k-points, spin-polarised, cell with vacuum): from 61 s (4 steps) to 91 s (6 steps) on 16 vCPUs (AMD EPYC), summing to 3.6 min.", "r²SCAN+rVV10 single point with band energies (4 atoms, 196 k-points, bands at 115 k-points, spin-polarised, cell with vacuum): 42 s on 16 vCPUs (AMD EPYC).", "Together these used 2.0 vCPU-hours."]}}